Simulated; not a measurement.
{"formula": "C8H36N4O16P4", "space_group": "P-1", "property": "effective masses", "method": {"name": "r²SCAN+rVV10 without spin–orbit coupling or phonons, as the bare bands' conductivity masses, averaged over each edge's carriers at 300 K", "program": "The DFT code and BoltzTraP2 26.3.1"}, "notes": ["A carrier's mass is the harmonic mean over directions.", "The distance to the next band is the least at one k-point, among the states within 0.1 eV of the edge.", "The remaining notes are on the crystal's structure and ground state.", "In a crystal of molecules, the gap in r²SCAN+rVV10 was typically 35 to 45% narrower than by G₀W₀ in our tests."], "caution": "Some of these results are doubtful; see the notes after them.", "values": {"electron_mass_mₑ": 0.86, "electron_masses_by_direction_mₑ": {"at 3° from b": 0.75, "at 24° from [111]": 0.81, "at 32° from [1−1−1]": 1.1}, "electron_density_of_states_mass_mₑ": 0.85, "effective_density_of_conduction_states_at_300_K_per_cm3": 2e+19, "conduction_bottom_at": "Γ", "distance_to_the_next_conduction_band_eV": 0.56, "hole_mass_mₑ": 6.4, "hole_masses_by_direction_mₑ": {"along b": 2.7, "at 11° from the normal to the bc plane": 15, "at 18° from the normal to the ab plane": 33}, "hole_density_of_states_mass_mₑ": 6.5, "effective_density_of_valence_states_at_300_K_per_cm3": 4.1e+20, "valence_top_at": "Γ", "distance_to_the_next_valence_band_eV": 0.07}, "structure": {"cell": {"a": 5.657, "b": 9.749, "c": 11.252, "alpha": 113.44, "beta": 95.22, "gamma": 92.23}, "sites": [["C", "2i", 0.064, 0.0727, 0.4164], ["C", "2i", 0.1034, 0.0684, 0.6349], ["C", "2i", 0.251, 0.7609, 0.0263], ["C", "2i", 0.2533, 0.6909, 0.8783], ["H", "2i", -0.0143, 0.6242, 0.7137], ["H", "2i", 0.0156, 0.1439, 0.3656], ["H", "2i", 0.0869, 0.2367, 0.1527], ["H", "2i", 0.0845, 0.1364, 0.7366], ["H", "2i", 0.1032, 0.4076, 0.1623], ["H", "2i", 0.129, 0.8082, 0.4332], ["H", "2i", 0.16, 0.2575, 0.5957], ["H", "2i", 0.1443, 0.6884, 0.0576], ["H", "2i", 0.1785, 0.8704, 0.0575], ["H", "2i", 0.2417, 0.4666, 0.5239], ["H", "2i", 0.2489, 0.0473, 0.4057], ["H", "2i", 0.2889, 0.0428, 0.6272], ["H", "2i", 0.2777, 0.4385, 0.9784], ["H", "2i", 0.2903, 0.03, 0.9524], ["H", "2i", 0.3665, 0.3857, 0.4001], ["H", "2i", 0.4072, 0.7719, 0.5419], ["H", "2i", 0.4319, 0.7768, 0.075], ["H", "2i", 0.4661, 0.6927, 0.3995], ["P", "2i", 0.3735, 0.5055, 0.8242], ["P", "2i", 0.4166, 0.8191, 0.8233], ["O", "2i", 0.2246, 0.4368, 0.4301], ["O", "2i", 0.2177, 0.4167, 0.8842], ["O", "2i", 0.2571, 0.9564, 0.8576], ["O", "2i", 0.3182, 0.4291, 0.6783], ["O", "2i", 0.3413, 0.1348, 0.0975], ["O", "2i", 0.3684, 0.4744, 0.1206], ["O", "2i", 0.4066, 0.7852, 0.4592], ["O", "2i", 0.4091, 0.7435, 0.6781], ["N", "2i", 0.0022, 0.666, 0.8147], ["N", "2i", 0.0475, 0.159, 0.5579]], "relaxed_in": "r²SCAN+rVV10", "starting_structure": "a measured one from the Crystallography Open Database"}, "ground_state": {"method": "r²SCAN+rVV10", "program": "dft", "energy_above_hull_meV_per_atom": 101, "magnetic_order": "none"}, "notes_on_the_results": {"on_the_method": {"known_error": "We have no test on crystals of molecules or on bands as narrow as its holes', whose masses depend strongly on the functional, and whose real carriers often hop as small polarons."}}, "run_times": {"this_property": ["r²SCAN+rVV10 single point with band energies, 5 runs (68 atoms, 16 k-points): from 16 s (bands at 58 k-points) to 53 s (bands at 320 k-points) on 16 vCPUs (AMD EPYC), summing to 3.1 min.", "BoltzTraP2, band interpolation and Boltzmann transport (68 atoms, 8 bands, 584 irreducible k-points): 8 s on 4 vCPUs (AMD EPYC).", "Together these used 51 vCPU-minutes."]}}